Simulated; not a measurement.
{"formula": "Nb2C", "space_group": "Pnma", "property": "relaxed structure and ground state", "method": {"name": "HSEsol", "program": "dft", "in_general": "The crystal is relaxed with density functional theory in a plane-wave PAW code, using HSEsol, a hybrid of PBEsol with a quarter of exact exchange at short range, with spin. DFT starts from a learned potential's guess (PET-MAD or PET-OMat) where that lies near the starting structure, and from the starting structure too where the guess goes far. A few collinear magnetic orders are tried wherever a moment survives, and the relaxation keeps the starting symmetry unless such an order lowers it. All this is at 0 K, for perfectly ordered crystals, without zero-point energy, spin–orbit coupling, a Hubbard U or long-range dispersion forces. Here r²SCAN relaxes each crystal first and searches its magnetic orders. HSEsol then relaxes it again on a coarser k-mesh, and its energy is corrected to the usual mesh by the change that r²SCAN shows between the two. In HSE06, where we tested it, that leaves an error of about 2 meV per atom in an insulator, and up to 20 in a metal. Where both functionals give a crystal no moments and a gap of over 0.15 eV, and r²SCAN shows that the coarser mesh displaces its structure, that is corrected in the same way.", "caveats": ["HSEsol keeps HSE06's screening length, which HSE06's authors chose partly by its agreement with 13 solids' measured band gaps.", "This is the form with its C ordered in Pnma. Other orderings have been reported."]}, "notes": ["HSEsol began from r²SCAN's result, and ran on a coarser k-mesh. Its energy is corrected to the usual mesh by the change that r²SCAN shows between the two, which in a metal leaves it uncertain by 5 to 20 meV per atom."], "structure": {"cell": {"a": 10.85, "b": 3.056, "c": 4.932}, "sites": [["Nb", "4c", 0.0461, 0.25, 0.245], ["Nb", "4c", 0.2034, 0.25, 0.7337], ["C", "4c", 0.3757, 0.25, 0.4895]], "relaxed_in": "HSEsol", "starting_structure": "a calculated one from the Materials Project", "before_relaxation": {"space_group": "Pnma", "cell": {"a": 11.036, "b": 3.106, "c": 4.992}, "sites": [["Nb", "4c", 0.0463, 0.25, 0.2464], ["Nb", "4c", 0.203, 0.25, 0.7335], ["C", "4c", 0.3755, 0.25, 0.4896]]}}, "values": {"volume_Å3_per_atom": 13.63, "density_g_per_cm3": 8.03, "formation_energy_eV_per_atom": -0.686, "band_gap_eV": 0.0, "magnetic_order": "none"}, "notes_on_the_results": {"notes": ["Relaxed Nb₂C: space group Pnma, 12 atoms in the primitive cell, 13.63 Å³ per atom, 8.03 g/cm³", "Neighbours: Nb1 has 3 C (2 at 2.15 and 1 at 2.18 Å) and 12 Nb at 2.95 to 3.12 Å. Nb2 has 3 C (2 at 2.16 and 1 at 2.22 Å) and 12 Nb at 2.95 to 3.12 Å. C has 6 Nb at 2.15 to 2.22 Å [CNb₆ octahedron].", "Formation energy: −0.686 eV per atom, from bcc Nb (space group Im-3m) and graphite (space group P6_3/mmc).", "Magnetism: no moments. No lower state with moments came from a search in r²SCAN, or from a start with high spins in HSEsol.", "r²SCAN had relaxed the crystal to 14.07 Å³ per atom.", "Band gap (HSEsol): none, so it is a metal."]}, "run_times": {"this_calculation": ["r²SCAN single point, 6 runs (12 atoms): from 7 s (80 k-points) to 18 s (480 k-points) on 4 vCPUs, summing to 75 s.", "r²SCAN single point (12 atoms, 560 k-points): 14 s on 16 vCPUs (Intel Xeon).", "r²SCAN relaxation (12 atoms, 240 k-points, 5 steps): 8 s on 16 vCPUs (AMD EPYC).", "HSEsol single point, 3 runs (12 atoms, 80 k-points): from 68 s (spin-polarised) to 71 s on 16 vCPUs (AMD EPYC), summing to 3.5 min.", "HSEsol relaxation (12 atoms, 80 k-points, 6 steps): 6.8 min on 16 vCPUs (Intel Xeon).", "Together these used 2.9 vCPU-hours."]}}